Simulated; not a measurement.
{"formula": "C24H18Cu2I2N4O3", "space_group": "C2", "property": "spin–orbit splittings at the band edges", "method": {"name": "r²SCAN with spin–orbit coupling", "program": "dft", "known_error": "In our tests on 11 semiconductors with no atom heavier than tellurium, r²SCAN's split-off energies were typically 5% under the measured ones (in Carrier and Wei, arXiv:cond-mat/0403409), while its gaps are usually too narrow, and its spin splittings have had only one test against measurement (Sakano et al., arXiv:1205.3005)."}, "notes": ["The bands, and so the gap, were made self-consistent with spin–orbit coupling, with no atom moved.", "Coordinates of k are in the reciprocal axes of the conventional cell.", "The remaining notes are on the crystal's structure and ground state.", "r²SCAN binds monovalent Cu in halides too weakly against divalent Cu and the metal, by 0.3 to 0.5 eV for each Cu atom in our tests against measurement. So it makes the real CuCl, CuBr and CuI unstable, and halides with less Cu too stable.", "r²SCAN+rVV10 puts Cu's and Ag's filled d levels too high, so such a compound's gap is typically 0.6 to 1.1 eV too narrow, and can close."], "values": {"r²SCAN_gap_without_the_coupling_eV": 1.44, "r²SCAN_gap_with_the_coupling_eV": 1.39, "valence_top_at": "near k = (0, 0, 0.17)", "conduction_bottom_at": "zone-boundary point k = (1, 0, 0)", "valence_spin_splitting_meV": 9, "valence_spin_splitting_coefficient_α_eV_Å": "under 0.05", "conduction_spin_splitting_meV": 0, "conduction_spin_splitting_coefficient_α_eV_Å": "under 0.05"}, "structure": {"cell": {"a": 31.136, "b": 4.059, "c": 8.848, "beta": 98.56}, "sites": [["N", "4c", 0.1059, 0, 0.6187], ["N", "4c", 0.1987, 0.5631, 0.237], ["H", "4c", 0.0077, 0.6583, 0.2894], ["H", "4c", 0.0391, 0.4168, 0.5349], ["H", "4c", 0.0604, 0.1053, 0.0832], ["H", "4c", 0.0897, 0.5744, 0.2151], ["H", "4c", 0.1089, 0.8744, 0.9093], ["H", "4c", 0.1327, 0.8896, 0.6755], ["H", "4c", 0.1492, 0.3613, 0.0828], ["H", "4c", 0.1878, 1.0008, 0.5515], ["H", "4c", 0.2428, 0.7831, 0.4039], ["Cu", "4c", 0.2442, 0.4677, 0.1034], ["C", "4c", 0.0174, 0.4808, 0.7519], ["C", "4c", 0.0237, 0.394, 0.9051], ["C", "4c", 0.044, 0.3507, 0.6544], ["C", "4c", 0.0565, 0.176, 0.9636], ["C", "4c", 0.0774, 0.1353, 0.7117], ["C", "4c", 0.0835, 0.0491, 0.8665], ["C", "4c", 0.0976, 0.9514, 0.465], ["C", "4c", 0.1234, 0.621, 0.2609], ["C", "4c", 0.1338, 0.8024, 0.3951], ["C", "4c", 0.1564, 0.5032, 0.1873], ["C", "4c", 0.1776, 0.8554, 0.4497], ["C", "4c", 0.2086, 0.7339, 0.3674], ["O", "2a", 0, 0.5618, 0], ["O", "4c", 0.0636, 0.0256, 0.3835], ["I", "4c", 0.2013, 0.484, 0.8271]], "relaxed_in": "r²SCAN+rVV10", "starting_structure": "a measured one from the Crystallography Open Database"}, "ground_state": {"method": "r²SCAN+rVV10", "program": "dft", "energy_above_hull_meV_per_atom": 227, "magnetic_order": "none"}, "notes_on_the_results": {"notes": ["Without the coupling, neither edge is a threefold level that lies clear of the other bands, so no split-off energy is given.", "Spins at the valence edge: the band's two branches lie 8.5 meV apart. The edge lies 0.120 Å⁻¹ from Γ, where time reversal makes them meet, and 1.7 meV higher than the band there. Near Γ they have no splitting that is linear in k, or one with a coefficient under 0.05 eV Å. The fit gives about 0.045, which is too small to be resolved here.", "Spins at the conduction edge: the band's two branches lie within 1 meV of each other. Near the zone-boundary point k = (1, 0, 0) they have no splitting that is linear in k, or one with a coefficient under 0.05 eV Å. The fit gives about 0.049, which is too small to be resolved here.", "The remaining notes are on the crystal's structure and ground state.", "Its volume ends 5% smaller than in the measured structure from which it began. The calculation leaves out thermal and zero-point expansion."]}, "run_times": {"this_property": ["r²SCAN single point, 2 runs (53 atoms): 20 s (36 k-points) and 31 s (80 k-points) on 16 vCPUs (AMD EPYC).", "r²SCAN single point with band energies, 2 runs (53 atoms, 36 k-points): 21 s (bands at 10 k-points) and 31 s (bands at 50 k-points) on 16 vCPUs (AMD EPYC).", "r²SCAN+SOC single point with band energies (53 atoms, 36 k-points, with a search for the band edges over many further k-points): 2.4 min on 16 vCPUs (AMD EPYC).", "Together these used 66 vCPU-minutes."]}}